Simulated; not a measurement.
{"material": "amorphous SiO₂/largely crystalline HfO₂ with an oxide layer of 50% Gd and 50% Ge", "family": "dipole layers between amorphous silica and largely crystalline hafnia", "design": {"dopant": "Ge", "codopant": "Gd", "share": 50}, "added_cations_1e14_per_cm2": {"Gd": 3.63, "Ge": 3.63}, "method": "Learned potentials made this structure. NEP89 quenched the two films, and PET-MAD relaxed them, and then, with every mass set to 25 u, melted the middle of the stack at 5000 K, held it at 3200 K for 4.5 ps, cooled it to 1400 K in 9 ps and then to 100 K, and relaxed it. r²SCAN in VASP at 420 eV (PAW, Γ point, dipole correction) then relaxed it for up to 12 steps, towards 0.12 eV/Å. Atoms tagged 0 stayed where the potentials put them, and those tagged 2 moved as one body. A threshold shift is the vacuum step of a blank, which is the same stack with a layer of HfO₂, less this stack's. The learned potential is poor for open 4f shells, so it melted Y in place of Gd, and only the DFT relaxation tells the two apart. There Gd is trivalent, with its 4f electrons held in the core, so their levels are left out of the gap. Our DFT code has no PAW file of Eu, Gd or Yb with 4f in the core, so VASP calculated these cells. The undoped ones are our DFT code's.", "check_against_measurements": "This method missed its check: for six elements, differences between mean shifts were 0.32 V off, where 0.25 was allowed and predicting no change gives 0.44. That supports a large change's direction, and not its size. The other quantities are unchecked. Measured with Gd alone, in other stacks: about −0.35 V from a cap of unknown dose, though +0.11 V without the gate's silicon overlayer (Caraveo-Frescas et al., Applied Physics Letters, 2012). No measured shift was compared for Ge.", "limits": "There is no silicon channel, gate metal or fixed charge, and the layer was put at the interface by hand. The potentials have no explicit long-range electrostatics. PET-MAD's energies favour large dipoles more than r²SCAN's do, so it probably exaggerates differences between layers. The slab's free faces can set its gap. The melt's height is fixed by an assumed volume for each oxide, which the added thickness mostly repeats.", "note": "This is one small glass. Its step scatters from glass to glass by 0.6 to 1.2 V, depending on the layer, so only the mean of many is a prediction. A state's shares are of its weight inside VASP's PAW spheres, and another division would give other shares.", "zero_of_the_shifts": "The blank only adds HfO₂ to HfO₂, which should shift nothing, yet its vacuum step lies 0.26 ± 0.05 V from that of the stack with no layer, for an unknown cause. So the zero of these shifts is unsure by about that much, and those from the blank were mostly more negative than the measured ones.", "threshold_shift_of_all_cells_V": {"mean": -0.28, "standard_error": 0.069, "cells": 125, "mean_from_the_stack_with_no_layer": -0.024}, "r2SCAN": {"vacuum_step_hafnia_less_silica_eV": -1.21, "slab_gap_eV": 4.045, "highest_filled_state_shares": {"Si": 0.0, "O": 0.93, "Hf": 0.05, "Ge": 0.01, "Gd": 0.01}, "lowest_empty_state_shares": {"Si": 0.0, "O": 0.32, "Hf": 0.38, "Ge": 0.25, "Gd": 0.05}, "threshold_shift_V": -0.703, "largest_force_left_eV_per_angstrom": 0.114, "dopants": {"Gd": {"effective_coordination_number": 5.06, "oxygen_bond_angstrom": 2.303, "share_of_its_oxygens_on_Si": 0.5, "share_of_its_oxygens_on_Hf": 0.33}, "Ge": {"effective_coordination_number": 4.2, "oxygen_bond_angstrom": 1.786, "share_of_its_oxygens_on_Si": 0.31, "share_of_its_oxygens_on_Hf": 0.44}}, "Si_O_Si_bridges": 42, "oxygens_on_one_Si": 12, "O_O_bonds": 0}, "structure_from_the_learned_potentials": {"cell_angstrom": [10.5, 10.5, 29.0], "elements": "Si Si O O O O Si Si O Si Si Si O O Si O O O O O Si Si Si O Si Si O O Si Si O Si O O O O O Si Si O O O O O O O O O O O Si O Si O O O Si O O O Si O O O O O O O O Si Si O O O O O O O O Hf Hf O Hf Hf O O Hf O O Hf Hf O O O Hf O O O O O O O Hf O O Hf Hf Hf Hf O O Hf Hf O O O Hf Hf O O O O O O Hf O O Hf Hf O O O O Hf O O Hf O O O Hf O Hf O O Ge O Gd Ge O O O O Gd O Ge Gd Ge O O O O Gd O O O", "tags": "0101000101110111110101010110000011101111000110111011010110100001100110101222221122222221122112121212111111122221122122211121221212122111112211111111111111111111111111", "positions_angstrom": [[0.085, 1.847, 6.152], [1.015, 8.188, 9.228], [5.733, 1.923, 8.815], [1.958, 1.575, 14.718], [9.48, 2.924, 5.521], [9.494, 8.159, 6.092], [8.336, 3.964, 6.148], [1.432, 8.663, 12.199], [6.788, 7.422, 5.862], [3.08, 2.931, 11.294], [6.932, 2.166, 9.94], [3.925, 10.49, 12.315], [6.843, 3.628, 5.573], [3.484, 4.208, 12.132], [5.791, 8.427, 10.722], [7.718, 1.308, 18.007], [5.883, 7.345, 11.943], [10.459, 8.834, 12.92], [8.656, 5.58, 6.044], [9.157, 10.148, 15.136], [0.212, 9.227, 6.443], [10.364, 2.956, 11.295], [4.4, 2.756, 8.42], [9.579, 1.592, 11.665], [8.275, 7.118, 6.524], [8.489, 7.406, 9.682], [1.42, 8.941, 10.579], [4.267, 8.167, 5.081], [3.259, 9.254, 5.831], [3.869, 7.798, 8.199], [1.657, 8.867, 5.72], [5.261, 3.991, 5.834], [8.0, 10.136, 12.666], [8.244, 6.044, 10.504], [2.019, 7.226, 12.559], [4.216, 2.88, 5.209], [4.95, 9.703, 11.292], [8.137, 1.217, 12.385], [4.803, 10.317, 15.365], [3.553, 3.156, 9.733], [1.594, 2.156, 5.603], [10.28, 0.24, 5.956], [2.362, 7.375, 8.627], [4.887, 7.91, 9.471], [2.47, 9.847, 12.607], [8.092, 7.309, 8.144], [6.862, 1.397, 11.36], [3.739, 1.516, 11.791], [8.286, 1.637, 9.209], [3.715, 9.208, 7.402], [8.107, 4.746, 11.41], [7.395, 8.514, 10.259], [5.203, 6.975, 5.76], [9.51, 4.134, 12.135], [8.313, 3.641, 7.728], [10.209, 0.254, 18.222], [2.494, 8.212, 16.398], [0.012, 2.103, 7.754], [10.119, 7.461, 9.701], [4.516, 6.73, 7.2], [3.172, 1.799, 5.88], [5.078, 5.465, 5.134], [3.427, 1.845, 7.491], [7.468, 5.284, 12.82], [10.039, 3.532, 9.81], [3.462, 0.288, 5.324], [4.916, 3.97, 7.446], [4.548, 1.405, 15.881], [7.227, 3.708, 10.514], [9.313, 2.744, 8.622], [6.698, 6.712, 13.179], [0.502, 9.185, 8.062], [2.876, 2.626, 20.135], [4.32, 4.276, 22.106], [1.844, 2.521, 23.864], [4.653, 6.026, 23.918], [9.903, 2.518, 23.919], [1.844, 6.023, 23.865], [5.211, 0.699, 18.315], [9.343, 6.022, 18.519], [3.21, 9.522, 22.391], [7.093, 9.524, 23.863], [5.798, 7.772, 23.493], [0.546, 4.268, 23.494], [4.32, 0.774, 22.107], [1.793, 7.773, 21.906], [0.546, 7.769, 23.492], [3.851, 9.22, 16.188], [8.254, 9.635, 20.145], [0.549, 0.769, 23.494], [8.461, 9.522, 22.391], [2.972, 6.101, 20.298], [8.185, 6.086, 20.228], [9.573, 0.77, 22.106], [4.032, 2.316, 18.522], [7.043, 7.769, 21.906], [1.255, 9.088, 16.015], [1.844, 9.521, 23.864], [0.333, 5.968, 20.054], [7.094, 6.024, 23.866], [0.37, 2.405, 19.747], [5.283, 7.85, 18.396], [6.65, 4.165, 19.82], [2.406, 5.243, 18.157], [8.172, 2.495, 20.25], [1.563, 7.636, 19.817], [1.496, 4.311, 19.768], [3.209, 6.025, 22.391], [5.796, 0.772, 23.494], [4.652, 9.522, 23.918], [7.091, 2.521, 23.863], [4.193, 9.515, 18.688], [1.19, 5.079, 16.478], [9.904, 6.02, 23.916], [1.793, 4.272, 21.908], [4.618, 10.401, 13.773], [8.46, 2.519, 22.392], [8.46, 6.02, 22.391], [4.65, 2.525, 23.919], [5.697, 9.553, 20.13], [2.63, 0.588, 18.303], [7.884, 7.655, 13.813], [9.57, 4.268, 22.107], [0.377, 9.357, 20.188], [3.21, 2.524, 22.391], [7.043, 0.771, 21.907], [5.587, 2.419, 20.1], [5.795, 4.273, 23.495], [9.263, 2.593, 18.419], [7.04, 4.273, 21.908], [9.771, 5.666, 16.344], [1.793, 0.774, 21.906], [9.571, 7.771, 22.104], [6.765, 7.778, 19.807], [2.759, 7.951, 18.048], [0.125, 4.281, 18.193], [6.767, 0.815, 19.761], [5.014, 4.079, 18.418], [4.322, 7.774, 22.104], [9.903, 9.519, 23.918], [1.343, 0.639, 19.812], [8.212, 7.917, 18.338], [4.297, 6.023, 18.456], [2.923, 9.413, 20.266], [6.976, 3.881, 15.486], [5.556, 4.858, 15.409], [8.092, 2.124, 13.728], [9.11, 4.086, 14.71], [8.925, 9.121, 13.73], [9.523, 2.434, 16.291], [6.318, 10.044, 15.711], [1.087, 4.442, 14.631], [1.434, 2.802, 11.446], [7.492, 1.303, 15.78], [4.06, 3.964, 14.87], [9.539, 9.173, 18.903], [2.822, 5.585, 13.577], [3.194, 2.495, 15.44], [5.702, 5.975, 19.968], [2.375, 6.702, 15.761], [5.49, 6.135, 14.125], [2.615, 3.04, 17.014], [0.504, 0.541, 15.988], [8.052, 4.295, 18.342], [5.081, 5.925, 16.649], [0.101, 7.758, 18.332]]}, "structure_after_r2SCAN": {"cell_angstrom": [10.5, 10.5, 29.0], "elements": "Si Si O O O O Si Si O Si Si Si O O Si O O O O O Si Si Si O Si Si O O Si Si O Si O O O O O Si Si O O O O O O O O O O O Si O Si O O O Si O O O Si O O O O O O O O Si Si O O O O O O O O Hf Hf O Hf Hf O O Hf O O Hf Hf O O O Hf O O O O O O O Hf O O Hf Hf Hf Hf O O Hf Hf O O O Hf Hf O O O O O O Hf O O Hf Hf O O O O Hf O O Hf O O O Hf O Hf O O Ge O Gd Ge O O O O Gd O Ge Gd Ge O O O O Gd O O O", "tags": "0101000101110111110101010110000011101111000110111011010110100001100110101222221122222221122112121212111111122221122122211121221212122111112211111111111111111111111111", "positions_angstrom": [[0.085, 1.847, 6.152], [1.028, 8.193, 9.225], [5.733, 1.923, 8.815], [2.189, 1.505, 14.674], [9.48, 2.924, 5.521], [9.494, 8.159, 6.092], [8.336, 3.964, 6.148], [1.487, 8.566, 12.169], [6.788, 7.422, 5.862], [3.114, 2.833, 11.291], [6.941, 2.125, 9.934], [3.981, 10.392, 12.3], [6.843, 3.628, 5.573], [3.572, 4.066, 12.159], [5.828, 8.368, 10.698], [7.946, 1.231, 17.994], [5.906, 7.275, 11.915], [10.54, 8.738, 12.93], [8.656, 5.58, 6.044], [9.27, 10.097, 15.097], [0.212, 9.227, 6.443], [10.405, 2.912, 11.27], [4.4, 2.756, 8.42], [9.619, 1.545, 11.616], [8.275, 7.118, 6.524], [8.523, 7.365, 9.675], [1.437, 8.954, 10.572], [4.267, 8.167, 5.081], [3.259, 9.254, 5.831], [3.869, 7.798, 8.199], [1.657, 8.867, 5.72], [5.261, 3.991, 5.834], [8.1, 10.065, 12.613], [8.304, 5.985, 10.475], [2.033, 7.088, 12.424], [4.216, 2.88, 5.209], [5.004, 9.646, 11.26], [8.189, 1.153, 12.355], [4.988, 10.205, 15.302], [3.562, 3.125, 9.738], [1.594, 2.156, 5.603], [10.28, 0.24, 5.956], [2.362, 7.375, 8.627], [4.904, 7.871, 9.456], [2.573, 9.676, 12.648], [8.092, 7.309, 8.144], [6.9, 1.339, 11.347], [3.731, 1.392, 11.744], [8.296, 1.618, 9.185], [3.715, 9.208, 7.402], [8.154, 4.696, 11.39], [7.43, 8.459, 10.268], [5.203, 6.975, 5.76], [9.56, 4.085, 12.125], [8.313, 3.641, 7.728], [10.431, 0.202, 18.189], [2.676, 8.158, 16.393], [0.012, 2.103, 7.754], [10.149, 7.438, 9.688], [4.516, 6.73, 7.2], [3.172, 1.799, 5.88], [5.078, 5.465, 5.134], [3.427, 1.845, 7.491], [7.512, 5.236, 12.79], [10.058, 3.525, 9.803], [3.462, 0.288, 5.324], [4.916, 3.97, 7.446], [4.816, 1.314, 15.802], [7.255, 3.661, 10.518], [9.313, 2.744, 8.622], [6.757, 6.667, 13.142], [0.502, 9.185, 8.062], [3.085, 2.59, 20.106], [4.506, 4.217, 22.046], [2.03, 2.461, 23.804], [4.839, 5.966, 23.858], [10.088, 2.459, 23.859], [2.03, 5.964, 23.805], [5.438, 0.637, 18.266], [9.554, 5.955, 18.493], [3.396, 9.463, 22.331], [7.279, 9.465, 23.803], [5.984, 7.712, 23.433], [0.732, 4.209, 23.434], [4.506, 0.714, 22.047], [1.978, 7.714, 21.845], [0.731, 7.71, 23.432], [4.035, 9.138, 16.149], [8.456, 9.579, 20.104], [0.734, 0.71, 23.434], [8.647, 9.462, 22.331], [3.169, 6.052, 20.247], [8.375, 6.025, 20.182], [9.758, 0.711, 22.046], [4.257, 2.252, 18.523], [7.229, 7.71, 21.846], [1.433, 9.038, 16.027], [2.03, 9.462, 23.804], [0.541, 5.897, 19.999], [7.28, 5.965, 23.805], [0.588, 2.334, 19.682], [5.474, 7.779, 18.385], [6.86, 4.107, 19.777], [2.622, 5.146, 18.118], [8.377, 2.44, 20.206], [1.76, 7.574, 19.783], [1.698, 4.238, 19.715], [3.395, 5.966, 22.331], [5.981, 0.712, 23.433], [4.838, 9.462, 23.858], [7.276, 2.462, 23.803], [4.407, 9.46, 18.666], [1.379, 5.05, 16.461], [10.089, 5.96, 23.856], [1.979, 4.213, 21.848], [4.736, 10.307, 13.726], [8.645, 2.46, 22.332], [8.646, 5.961, 22.331], [4.836, 2.466, 23.859], [5.905, 9.497, 20.082], [2.882, 0.527, 18.318], [7.951, 7.596, 13.766], [9.756, 4.208, 22.047], [0.578, 9.294, 20.153], [3.396, 2.465, 22.331], [7.228, 0.712, 21.847], [5.8, 2.354, 20.054], [5.981, 4.214, 23.434], [9.468, 2.538, 18.384], [7.226, 4.214, 21.848], [9.965, 5.628, 16.348], [1.979, 0.715, 21.846], [9.757, 7.712, 22.044], [6.962, 7.713, 19.761], [2.962, 7.888, 18.029], [0.331, 4.21, 18.153], [6.975, 0.752, 19.72], [5.241, 4.021, 18.378], [4.507, 7.714, 22.044], [10.088, 9.46, 23.858], [1.543, 0.567, 19.767], [8.418, 7.853, 18.31], [4.497, 5.95, 18.448], [3.122, 9.335, 20.225], [7.131, 3.871, 15.494], [5.697, 4.825, 15.396], [8.172, 2.05, 13.704], [9.268, 4.05, 14.704], [8.996, 9.059, 13.711], [9.675, 2.404, 16.262], [6.504, 9.896, 15.617], [1.255, 4.389, 14.641], [1.469, 2.743, 11.424], [7.556, 1.264, 15.774], [4.254, 3.887, 14.851], [9.746, 9.112, 18.856], [2.973, 5.545, 13.537], [3.426, 2.404, 15.423], [5.912, 5.908, 19.931], [2.538, 6.657, 15.741], [5.562, 6.095, 14.102], [2.878, 2.927, 17.014], [0.648, 0.495, 15.899], [8.266, 4.233, 18.319], [5.233, 5.905, 16.629], [0.311, 7.689, 18.302]]}, "run_times": ["melt and quench of 2 cells with the learned potential PET-MAD, 64 runs (166 atoms): 2,104 to 4,694 s each on 4 vCPUs (AMD EPYC, Intel Xeon).", "r²SCAN relaxation in VASP, 128 runs (166 atoms): 551 to 18,823 s each on 16 vCPUs (AMD EPYC, Intel Xeon).", "HSE06 single point in VASP, 4 runs (166 atoms): 1,430 to 2,333 s each on 16 vCPUs (AMD EPYC, Intel Xeon)."]}